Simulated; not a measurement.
{"formula": "MgScZr2N4", "space_group": "Imma", "property": "orbital make-up of the electronic states", "method": {"name": "r²SCAN, with Löwdin's projections of the states", "program": "our DFT code", "known_error": "In our tests on 61 crystals, our DFT code and VASP agreed within 0.05 eV on a centre and 1 point on a share nine times in ten, but another choice of orbitals often changes a share by 10 to 60% of itself, and typically moves a centre by 0.1 eV, or by 0.3 for an early metal's d and 0.7 for a metal's p."}, "notes": ["Our DFT code projects the states on free atoms' orbitals, made orthogonal by Löwdin's method, and our own script averages over energy, so counts and shares are approximate.", "A shell's centre is the mean energy of the middle 80% of its filled states, over all its element's atoms, and its marks are the means around their 10% and 90% points. Its count includes its share of the bonds, so a formally empty shell has one too.", "What a shell has below the lowest energy that is counted, as in the 2s bands of N, O and F, is left out, so its count can be short.", "Energies are from the Fermi level, and states are counted down to −12 eV. A shell may have gaps between its marks, so its centre is a mean and needn't be a level. Weight in a distant band can pull a mark far out, and the centre too.", "Densities of states are of both spins, and are converged to about 5%, except beside narrow peaks and in dips. Those at the Fermi level are averaged over about 0.1 eV, so beside a steep edge they take in its tail.", "The rest of the states lies in shells that aren't named, such as most elements' outer s, or in no orbital, as between the atoms. Most metals' empty p shells aren't projected on, so their neighbours' counts and shares take in part of that weight.", "The d shell of Sc is wide enough to take in part of the neighbours' states, so its weight in the filled states and at the Fermi level can be too high."], "structure": {"cell": {"a": 6.386, "b": 6.409, "c": 9.051}, "sites": [["Mg", "4a", 0, 0, 0], ["Sc", "4c", 0.25, 0.25, 0.25], ["Zr", "4b", 0, 0, 0.5], ["Zr", "4d", 0.25, 0.25, 0.75], ["N", "8h", 0, -0.001, 0.2515], ["N", "8i", 0.2451, 0.25, 0.5014]], "relaxed_in": "r²SCAN", "starting_structure": "a calculated one from the Alexandria database"}, "values": {"filled_shells": {"Sc 3d": {"electrons_per_atom": 1.5, "centre_eV": -4.01, "lower_mark_eV": -6.0, "upper_mark_eV": -0.8}, "Zr 4d": {"electrons_per_atom": 2.2, "centre_eV": -4.65, "lower_mark_eV": -6.4, "upper_mark_eV": -1.5}, "N 2p": {"electrons_per_atom": 4.3, "centre_eV": -4.4, "lower_mark_eV": -6.1, "upper_mark_eV": -2.9}}, "states_at_the_fermi_level_per_eV_per_atom": 0.15, "mean_states_per_eV_per_atom_in_ranges_from_the_fermi_level": {"−1.5 to 0 eV": 0.083, "−0.3 to 0 eV": 0.14, "0 to 0.3 eV": 0.18, "0 to 1.5 eV": 0.27}, "shares_at_the_fermi_level_percent": {"Zr 4d": 54, "Sc 3d": 22, "N 2p": 20, "the rest": 4}, "states_at_the_fermi_level_per_eV_per_atom_of_its_element": {"Sc 3d": 0.27, "Zr 4d": 0.33, "N 2p": 0.061}}, "ground_state": {"method": "r²SCAN", "program": "our DFT code", "energy_above_hull_meV_per_atom": 17, "magnetic_order": "none"}, "notes_on_the_results": {"notes": ["Within 1.5 eV of the Fermi level the density of states, per eV and atom and averaged over about 0.1 eV, is highest (0.36) at the upper end of that range. Within 1.5 eV of the Fermi level it is lowest (0.010) at the lower end of that range."]}, "run_times": {"this_property": ["Our DFT code, r²SCAN single point with density of states (16 atoms, 8×8×8 k-mesh, 15×15×15 k-mesh for the density of states): 45 s on 16 vCPUs (Intel Xeon)."]}}